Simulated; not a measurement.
{"formula": "FeSn2(CN)6", "space_group": "P-3", "property": "effective masses", "method": {"name": "r²SCAN+rVV10 without spin–orbit coupling or phonons, as the bare bands' conductivity masses, averaged over each edge's carriers at 300 K", "program": "The DFT code and BoltzTraP2 26.3.1", "known_error": "We have no test on the edges of a gap that may lie between d levels, whose masses depend strongly on the functional."}, "notes": ["A carrier's mass is the harmonic mean over directions.", "The distance to the next band is the least at one k-point, among the states within 0.1 eV of the edge.", "Spin–orbit coupling on its heavy atoms can change the masses markedly.", "The remaining notes are on the crystal's structure and ground state.", "The gap in r²SCAN+rVV10 is typically 20 to 30% too narrow, by our tests."], "values": {"electron_mass_mₑ": 2.2, "electron_masses_by_direction_mₑ": {"in the ab plane": 1.8, "along c": 3.8}, "electron_density_of_states_mass_mₑ": 5.0, "effective_density_of_conduction_states_at_300_K_per_cm3": 2.8e+20, "conduction_bottom_at": "M", "distance_to_the_next_conduction_band_eV": 0.07, "hole_mass_mₑ": 2.8, "hole_masses_by_direction_mₑ": {"in the ab plane": 3.7, "along c": 1.9}, "hole_density_of_states_mass_mₑ": 2.9, "effective_density_of_valence_states_at_300_K_per_cm3": 1.3e+20, "valence_top_at": "A", "distance_to_the_next_valence_band_eV": 0.01}, "structure": {"cell": {"a": 7.132, "c": 5.217}, "sites": [["Fe", "1a", 0, 0, 0], ["Sn", "2d", "1/3", "2/3", 0.4143], ["C", "6g", 0.0775, 0.2459, 0.8002], ["N", "6g", 0.1217, 0.4038, 0.6859]], "relaxed_in": "r²SCAN+rVV10", "starting_structure": "a calculated one from the Materials Project"}, "ground_state": {"method": "r²SCAN+rVV10", "program": "dft", "energy_above_hull_meV_per_atom": 249, "magnetic_order": "none"}, "run_times": {"this_property": ["r²SCAN+rVV10 single point with band energies, 5 runs (15 atoms, 48 k-points): from 5 s (bands at 44 k-points) to 20 s (bands at 267 k-points) on 16 vCPUs, summing to 61 s.", "BoltzTraP2, band interpolation and Boltzmann transport (15 atoms, 6 bands, 553 irreducible k-points): 7 s on 4 vCPUs (Intel Xeon).", "Together these used 17 vCPU-minutes."]}}